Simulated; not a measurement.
{"formula": "Cs3Cd2Br5Cl2", "space_group": "I4/mmm", "property": "effective masses", "method": {"name": "r²SCAN+rVV10 without spin–orbit coupling or phonons, as the bare bands' conductivity masses, averaged over each edge's carriers at 300 K", "program": "The DFT code and BoltzTraP2 26.3.1", "known_error": "In our tests against HSE06 with spin–orbit coupling, r²SCAN's mean masses were 8% off for the electrons of 12 semiconductors and 13% off for the holes of nine, which were mostly too light."}, "notes": ["A carrier's mass is the harmonic mean over directions.", "The distance to the next band is the least at one k-point, among the states within 0.1 eV of the edge.", "Values are capped at 50 mₑ. A heavier mass is only rough, and the interpolation's noise can make it far too light.", "Coordinates of k are in the reciprocal axes of the conventional cell.", "The remaining notes are on the crystal's structure and ground state.", "The gap of a halide in r²SCAN+rVV10 is typically 25 to 35% too narrow, by our tests."], "structure": {"cell": {"a": 5.49, "c": 27.762}, "sites": [["Cs", "2a", 0, 0, 0], ["Cs", "4e", 0, 0, 0.1837], ["Cd", "4e", 0, 0, 0.3989], ["Br", "2b", 0, 0, 0.5], ["Br", "8g", 0, 0.5, 0.0957], ["Cl", "4e", 0, 0, 0.3064]], "relaxed_in": "r²SCAN+rVV10", "starting_structure": "a calculated one from the Alexandria database"}, "values": {"electron_mass_mₑ": 0.42, "electron_masses_by_direction_mₑ": {"in the ab plane": 0.29, "along c": 3.9}, "electron_density_of_states_mass_mₑ": 0.56, "effective_density_of_conduction_states_at_300_K_per_cm3": 1.1e+19, "conduction_bottom_at": "Γ", "distance_to_the_next_conduction_band_eV": 1.36, "hole_mass_mₑ": 2.8, "hole_masses_by_direction_mₑ": {"in the ab plane": 1.9, "along c": "over 50"}, "hole_density_of_states_mass_mₑ": 6.4, "effective_density_of_valence_states_at_300_K_per_cm3": 4.1e+20, "valence_top_at": "near k = (0.46, 0.46, 0)", "distance_to_the_next_valence_band_eV": 0.0}, "ground_state": {"method": "r²SCAN+rVV10", "program": "dft", "energy_above_hull_meV_per_atom": 31, "magnetic_order": "none"}, "notes_on_the_results": {"notes": ["Holes, whose edge lies at a point near k = (0.46, 0.46, 0): 1.88 mₑ in the ab plane and 160 along c, with a harmonic mean of 2.80. Their density-of-states mass, with all bands and valleys, is 6.43 mₑ. At the edge's own wavevector, the next band lies 0.09 eV lower. Among the states within 0.1 eV of the edge, that vertical distance falls to zero."]}, "run_times": {"this_property": ["r²SCAN+rVV10 single point with band energies, 2 runs (12 atoms, 25 k-points): 8 s (bands at 1 k-point) and 23 s (bands at 21 k-points) on 4 vCPUs (Intel Xeon).", "r²SCAN+rVV10 single point with band energies, 5 runs (12 atoms, 25 k-points): from 12 s (bands at 159 k-points) to 31 s (bands at 320 k-points) on 16 vCPUs (Intel Xeon), summing to 1.9 min.", "BoltzTraP2, band interpolation and Boltzmann transport (12 atoms, 8 bands, 514 irreducible k-points): 8 s on 4 vCPUs (AMD EPYC).", "Together these used 32 vCPU-minutes."]}}